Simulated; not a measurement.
{"formula": "Ba4AuBi2As2", "space_group": "C2/m", "property": "Bader charges", "method": {"name": "r²SCAN+rVV10, with Bader's analysis of the density", "program": "our DFT code", "known_error": "In our tests on over 100 crystals, our DFT code's and VASP's mean charges of an element differed by 0.01 e in the median, and by about 0.3 e at most, in perchlorates, where our DFT code's match a calculation with all the electrons."}, "notes": ["A Bader charge is not an oxidation state: in a salt it's usually smaller, and in an alloy it also counts how the atoms share the space.", "Our own script averages the atoms' charges, and gives any maximum of the density on a bond between two like atoms of a non-metal or metalloid to those atoms.", "Electrons between the atoms, as in an electride, count as an atom's unless the density has a maximum there.", "The values leave out spin–orbit coupling."], "structure": {"cell": {"a": 13.019, "b": 9.099, "c": 5.36, "beta": 94.6}, "sites": [["Ba", "8j", 0.1414, 0.2359, 0.732], ["Au", "2a", 0, 0, 0], ["Bi", "4i", 0.4336, 0, 0.7562], ["As", "4i", 0.172, 0, 0.2421]], "relaxed_in": "r²SCAN+rVV10", "starting_structure": "a calculated one from the Alexandria database"}, "values": {"mean_charges_e": {"Ba": 1.29, "Au": -0.7, "Bi": -0.93, "As": -1.3}, "mean_basin_volumes_Å3": {"Ba": 29.4, "Au": 31.2, "Bi": 45.3, "As": 38.5}}, "ground_state": {"method": "r²SCAN+rVV10", "program": "our DFT code", "energy_above_hull_meV_per_atom": 103, "magnetic_order": "none"}, "run_times": {"this_property": ["Our DFT code, r²SCAN+rVV10 single point with Bader charges (9 atoms, 288 k-points): 12 s on 16 vCPUs (AMD EPYC)."]}}